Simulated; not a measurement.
{"step": "RuO4* → RuO3* + O*", "covered_by": "CH3*, 7 in the cell, or 7.2 a nm²", "face": "CsCl-type RuSi(110)", "about": "Part of a network of reactions for the thermal atomic layer deposition of RuSi on itself. The slab was cut from the crystal at rev-vdW-DF2's lattice (a = 2.931 Å), and is 6.3 Å thick, with its lowest 50% of atoms held and Ru and Si outermost. In rev-vdW-DF2 it had the lowest surface energy of 8 endings of 5 low-index faces that aren't polar, each in its smallest cell, at chemical potentials midway between those of the film's equilibria with its two neighbouring solids. In rev-vdW-DF2's tests of this slab with Cl, CO and an adatom, a finer k-mesh than the energies' moved an energy of adsorption by up to 0.03 eV (1.5%), a wider cell (where the site was the same) by 0.02 eV (1.1%), and more held layers by 0.04 eV (2.2%), where the percentages are of those energies' mean size. The film is taken to be this form of the crystal, though it may grow in another, or be amorphous.", "method": "Plane-wave PAW DFT in our DFT code. rev-vdW-DF2 made the structures and vibrations, from starts that learned potentials proposed, and r²SCAN+rVV10, optB88-vdW and RPBE are single points on those structures. optB88-vdW is close kin to rev-vdW-DF2, so their agreement shows little. RPBE has no dispersion, so it binds large fragments too weakly, to the slab and to each other. A star marks what is adsorbed. Energies are electronic, with no zero-point energy unless they say so. PET-MAD ran with D3 dispersion. The slab is Ru32Si32, with its lowest 32 atoms held, in a cell of 0.97 nm² by 22.5 Å, with a dipole correction. Its k-mesh is 2×2 shifted for structures and 3×3 for energies, which are extrapolated from a Gaussian smearing of 0.2 eV. Each energy had a search for lower electronic states. rev-vdW-DF2's also tested for a magnet, and the other methods have spin only where it found one. In a bond or a structure the slab's atoms are marked (s) and the layer's (l), and z is from the slab's highest atom under the layer alone. Atoms count as bonded within 1.22 times the sum of their covalent radii plus 0.1 Å, and hollows of different stacking aren't told apart. Wavenumbers are with the slab held still, so by the reduced mass the stretch of a bond to one of its atoms is too low, by up to about half where that atom is much the lighter. The layer is held still too, so the stretch of a heavy atom's bond to one of its light atoms can be several times too low. The layer's copies are spectators, and whatever the equation names is added to them. Every structure has that same count, which stay whole on the slab but are arranged anew, and its energy is taken against the layer alone, as its own search arranged it, which needn't be the lowest way. What is added can squeeze the spectators into the rest of a small cell, which can cost more than on a wide face at this coverage. Only a metal atom that is added, bare or in a complex, may bond to spectators, and not if one of its ligands is their like. Any other bond to one counts as another species, and so as another step. Whether such a layer would form, or last at a process's temperature, isn't tested here. Each reactant and product is at its lowest found, in a cell of its own with the whole layer. But RuO4* was sought by landing the free molecule, so a lower form may lie behind a barrier. A path may pass through such a form, and the values still count from the given one.", "the_layer_alone_in_rev-vdW-DF2": {"copies_by_their_bonds": {"C to 1 Ru": 5, "C to 1 Si": 2}}, "search": "The learned potential PET-MAD began 18 scans and 40 guesses with the bonds half made, tried tops in 80 further arrangements of the spectators, and refined the lowest. DFT tried 2 of its lowest paths, and a lower one may exist. Moves between sites, of the spectators too, are taken to be faster than the step.", "known_errors": ["Against 15 barriers of small molecules on Ru, Rh, Ir and NiAl, derived from measurements (three are those of functionals that match molecular beams, one of them RPBE), the mean absolute error was 0.41 eV (46% of the mean size) in rev-vdW-DF2, 0.50 (55%) in r²SCAN+rVV10, 0.35 (39%) in optB88-vdW and 0.16 (18%) in RPBE. On average rev-vdW-DF2 put the 7 from the gas 0.56 eV (77%) too low, the 5 splittings on the surface 0.29 eV (31%) too low and the 3 recombinations 0.28 eV (22%) too high. In rev-vdW-DF2, 29 differences between them of over 0.2 eV (0.87 on average) were 58% off, and 86% had the right sign. So rev-vdW-DF2 missed our pass mark (0.2 eV and 25%, with differences under 50% off and 85% right in sign). RPBE met it. Trends between faces are barely tested. No measured case had a halogen, a precursor or a large ligand, or was on Mo or a silicide.", "In all 26 whole reactions that were checked against tabulated enthalpies (of metal halides, carbonyls and RuO₄), all four methods put the way from the gaseous precursor to the film too far uphill, by a mean 1.6 to 1.9 eV a molecule (47% to 57% of the mean size). Their spread doesn't show this error, and how it's shared among the steps is unknown.", "That check is of clean faces. Among spectators only two values were checked, water's binding among O on Ru and CO's barrier to burning among O on Rh (with 0.44 of a layer, against the measured 0.5), and the mean absolute error was 0.18 eV (20% of the mean size) in rev-vdW-DF2, 0.33 (37%) in r²SCAN+rVV10, 0.18 (21%) in optB88-vdW and 0.27 (30%) in RPBE. These are too few for a pass.", "A lower arrangement may exist. A fragment that is no step's reactant has seldom had such a start.", "Of 161 random states and tops on covered faces, a search twice as long from another seed found one lower by over 0.1 eV for 29 (18%), by 1.12 eV at most, and only a higher one for 25. It found one for 1 of the 2 that had none.", "In 14 random cases with no spin in the narrower cells, VASP's r²SCAN+rVV10 gave the saddles' heights over their two ends within 0.008 eV of this program's on average (1.0% of their mean size), and 0.04 eV at worst."], "outcome": "On the lowest proposed path DFT found no saddle, and its products relaxed straight back to the reactants. The path may rise further, so the barrier is a lower bound for it. The top is no stationary point: DFT relaxed it with its reacting coordinates held where PET-MAD's path was highest, and with springs on any other bond within the adsorbate that was about to part.", "top_above_the_reactants_eV": {"covered": {"rev-vdW-DF2": 0.34, "r²SCAN+rVV10": 0.32, "optB88-vdW": 0.32, "RPBE": 0.32, "range": "0.02 eV, 6% of their mean size (0.02 eV without RPBE)"}, "clean": {"rev-vdW-DF2": 0.89, "r²SCAN+rVV10": 0.9, "optB88-vdW": 1.06, "RPBE": 0.84}}, "top_above_the_free_molecule_eV": {"covered": {"rev-vdW-DF2": -3.69, "r²SCAN+rVV10": -4.85, "optB88-vdW": -4.26, "RPBE": -1.04, "range": "3.81 eV, 110% of their mean size (1.16 eV without RPBE)", "signs": "agree"}, "clean": {"rev-vdW-DF2": -3.86, "r²SCAN+rVV10": -4.54, "optB88-vdW": -4.19, "RPBE": -2.31}}, "entrance": "PET-MAD pressed the molecule through the layer onto the slab and lifted it off in several ways, and DFT relaxed only the highest point of the lowest one or two, with the height of its centre held and springs that keep its bonds from stretching far, which can raise it. A point whose layer then moved by over 0.8 Å is passed over, so the easiest way in may be lower. It lay 4.3 Å from the slab, and at -0.50 eV against the free molecule in rev-vdW-DF2. So no clear barrier over the gas was seen, but the potential may hide one further in. The layer moved by up to 0.6 Å in that relaxation, so a point further in may lie higher.", "rates": {"about": "By transition-state theory, at kT/h over the highest in free energy of the top and the two sides, with no tunnelling, diffusion or count of equivalent paths. Where two fragments meet, a constant is per site, and is to be multiplied by both coverages. The adsorbate's atoms vibrate harmonically on a rigid slab, with imaginary modes and those under 50 cm⁻¹ raised to that, which understates the entropy of what is loosely bound. They leave out the layer's own vibrations and the entropy of its arrangements. The products apart have no energy here, so no rise to them is counted.", "°C": [200, 300, 400], "forward": {"rev-vdW-DF2_zero_point_change_to_the_top_eV": -0.01, "rev-vdW-DF2_prefactor_over_the_top_at_300_°C_per_s": "3.6e+12", "log10_rate_constant_per_s": {"rev-vdW-DF2": [9.0, 9.6, 10.0], "r²SCAN+rVV10": [9.2, 9.8, 10.2], "optB88-vdW": [9.2, 9.8, 10.2], "RPBE": [9.2, 9.8, 10.2], "range": [0.2, 0.2, 0.2], "range_without_RPBE": [0.2, 0.2, 0.2]}}, "from_the_gas": {"about": "Of an ideal gas that is trapped at every collision, and then either leaves or takes this step, on 15 sites a nm². It assumes a free way to where the path begins, which may be a ready hole in the layer, so the real chance may be orders of magnitude lower.", "collisions_per_site_and_s_at_10_Pa": [6300.0, 5700.0, 5300.0], "log10_chance_per_collision_if_the_way_in_is_free": {"rev-vdW-DF2": [0.0, 0.0, 0.0], "r²SCAN+rVV10": [0.0, 0.0, 0.0], "optB88-vdW": [0.0, 0.0, 0.0], "RPBE": [0.0, 0.0, 0.0], "range": [0.0, 0.0, 0.0], "range_without_RPBE": [0.0, 0.0, 0.0]}}}, "in_rev-vdW-DF2": {"apart": {"RuO4*": "Ru to 1 Ru and 2 Si; O to 1 Si; O to 1 Ru and 1 Si (×2); O to 2 Si"}, "along_the_path": {"before": {"eV_against_the_top_on_the_structures_mesh": -0.3, "parting_Ru1–O4_Å": 2.23, "bonded": "Ru to 1 Ru and 2 Si; O to 1 Si; O to 1 Ru and 1 Si (×2); O to 2 Si"}, "top": {"eV_against_the_top_on_the_structures_mesh": 0.0, "parting_Ru1–O4_Å": 3.06, "bonded": "Ru to 1 Ru and 1 Si; O to 1 Si; O to 1 Ru and 1 Si (×2); O to 1 Ru and 2 Si"}}, "at_the_top": {"bonds_to_the_slab_Å": {"Ru1–Ru(s)": [2.25], "Ru1–Si(s)": [2.85], "O2–Si(s)": [1.69], "O3–Si(s)": [1.68], "O3–Ru(s)": [2.28], "O4–Si(s)": [1.73, 1.76], "O4–Ru(s)": [2.3], "O5–Si(s)": [1.68], "O5–Ru(s)": [2.23]}, "own_bonds_Å": {"Ru1–O2": 1.89, "Ru1–O3": 2.11, "Ru1–O5": 2.03}, "bader_charge_e": -4.44, "bader_charges_e": {"Ru1": 0.94, "O2": -1.19, "O3": -1.34, "O4": -1.54, "O5": -1.3}, "work_function_eV": {"the_layer_alone": 4.73, "with_it": 4.68}, "moment_of_the_cell_μB": 0.72, "wavenumbers_cm-1": "107 135 197 248 257 300 348 390 419 461 540 598 601 621 660", "to_the_nearest_spectators_Å": ["O2–H(l) 2.24", "O2–H(l) 2.38", "O5–H(l) 2.41"], "structure_Å": "Ru1 0.00 0.00 1.04; O2 0.49 -1.81 1.26; O3 -1.96 -0.77 0.91; O4 -2.40 1.88 0.88; O5 1.85 0.77 0.71; Si(s) 0.71 -2.41 -0.31; Ru(s) -0.28 0.14 -1.19; Si(s) -3.21 0.35 1.00; Ru(s) -1.79 -2.30 -0.77; Si(s) -1.35 2.37 -0.45; Ru(s) -3.77 2.79 -0.74; Si(s) 2.65 0.10 -0.60; Ru(s) 1.16 2.59 -0.38; H(l) 1.24 -3.79 1.98; H(l) -0.85 -3.42 2.39; H(l) 3.65 1.37 2.20"}}, "doubts": ["Some of these results are doubtful; see the notes after them."], "notes_on_the_results": {"doubts": ["RuO4*, with the layer, moves an atom of the slab by about 1.72 Å, so it doesn't simply lie on the face as that was cut.", "In rev-vdW-DF2 4 of 7 starts of RuO4* didn't stay as they were. The lowest of those moved an atom of the surface by 1.9 Å, 0.03 eV above the given state.", "The top, with the layer, moves an atom of the slab by about 1.73 Å, so it doesn't simply lie on the face as that was cut.", "The clean face's top moves an atom of the slab by 1.45 Å, so it doesn't simply lie on the face as that was cut."]}, "run_times": ["a search for a fragment's layers with the learned potential PET-MAD (120 atoms): 3,605 s on 16 vCPUs (AMD EPYC).", "anneals by molecular dynamics, and relaxations with a learned potential, and not DFT (92 atoms): 105 s on one shared H100.", "relaxations with a learned potential, and not DFT (92 atoms): 2 s on one shared H100.", "rev-vdW-DF2 relaxation of a slab in our DFT code, 5 runs (92 atoms): 71 to 380 s each on 16 vCPUs (AMD EPYC, Intel Xeon).", "rev-vdW-DF2 single point on a slab in our DFT code, with a search for lower electronic states, 3 runs (92 to 97 atoms): 27 to 241 s each on 16 vCPUs (AMD EPYC, Intel Xeon).", "a search for a fragment's poses with the learned potential PET-MAD (69 atoms): 802 s on 16 vCPUs (AMD EPYC).", "a search for a step's saddles with the learned potential PET-MAD, 2 runs (69 to 97 atoms): 1,133 to 2,321 s each on 16 vCPUs (AMD EPYC).", "a search for a fragment's poses among spectators with the learned potential PET-MAD (97 atoms): 1,201 s on 16 vCPUs (AMD EPYC).", "rev-vdW-DF2 search for a saddle and its ends in our DFT code, with the learned potential PET-MAD choosing the steps (97 atoms): 4,661 s on 16 vCPUs (Intel Xeon).", "r²SCAN+rVV10 single point on a slab in our DFT code, with a search for lower electronic states, 2 runs (92 to 97 atoms): 111 to 948 s each on 16 vCPUs (AMD EPYC, Intel Xeon).", "optB88-vdW single point on a slab in our DFT code, with a search for lower electronic states, 2 runs (92 to 97 atoms): 52 to 585 s each on 16 vCPUs (AMD EPYC, Intel Xeon).", "RPBE single point on a slab in our DFT code, with a search for lower electronic states, 2 runs (92 to 97 atoms): 38 to 242 s each on 16 vCPUs (AMD EPYC, Intel Xeon).", "rev-vdW-DF2 force constants of an adsorbate by finite differences in our DFT code (97 atoms): 2,684 s on 16 vCPUs (Intel Xeon)."]}